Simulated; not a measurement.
{"formula": "NaAgSnSe3", "space_group": "P2_1/m", "property": "Bader charges", "method": {"name": "r²SCAN+rVV10, with Bader's analysis of the density", "program": "our DFT code", "known_error": "In our tests on over 100 crystals, our DFT code's and VASP's mean charges of an element differed by 0.01 e in the median, and by about 0.3 e at most, in perchlorates, where our DFT code's match a calculation with all the electrons."}, "notes": ["Sites are numbered by element in the order of the structure's list, and are given only where an element's atoms differ by 0.05 e or more.", "A Bader charge is not an oxidation state: in a salt it's usually smaller, and in an alloy it also counts how the atoms share the space.", "Our own script averages the atoms' charges, and gives any maximum of the density on a bond between two like atoms of a non-metal or metalloid to those atoms.", "The values leave out spin–orbit coupling.", "The remaining notes are on the crystal's structure and ground state.", "r²SCAN+rVV10 puts Cu's and Ag's filled d levels too high, so such a compound's gap is typically 0.6 to 1.1 eV too narrow, and can close."], "structure": {"cell": {"a": 7.393, "b": 4.01, "c": 10.375, "beta": 103.79}, "sites": [["Na", "2e", 0.1362, 0.25, 0.1595], ["Ag", "2e", 0.8723, 0.25, 0.4535], ["Sn", "2e", 0.3848, 0.25, 0.8236], ["Se", "2e", 0.0267, 0.25, 0.7085], ["Se", "2e", 0.5202, 0.25, 0.3226], ["Se", "2e", 0.7117, 0.25, 0.0045]], "relaxed_in": "r²SCAN+rVV10", "starting_structure": "a calculated one from the Alexandria database"}, "values": {"mean_charges_e": {"Na": 0.85, "Ag": 0.32, "Sn": 1.36, "Se": -0.84}, "charges_of_unlike_sites_e": {"Se1": -0.82, "Se2": -0.76, "Se3": -0.95}, "mean_basin_volumes_Å3": {"Na": 9.5, "Ag": 21.7, "Sn": 17.4, "Se": 33.6}}, "ground_state": {"method": "r²SCAN+rVV10", "program": "our DFT code", "energy_above_hull_meV_per_atom": 41, "magnetic_order": "none"}, "run_times": {"this_property": ["Our DFT code, r²SCAN+rVV10 single point with Bader charges (12 atoms, 140 k-points): 23 s on 16 vCPUs (Intel Xeon)."]}}